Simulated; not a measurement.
{"material": "amorphous Si₂Tb₂O₇ on GaN", "family": "amorphous insulators on GaN and silicon carbide", "design": {"channel": "GaN", "host": "Si", "guest": "Tb", "share": 0.5, "nitrogen": 0}, "what": "one periodic stack of amorphous Si₂Tb₂O₇ and GaN(0001), with two interfaces", "formula": "Ga120Tb20H18N120O79Si20", "method": "Quenched from the melt with the learned potential PET-MAD, and partly relaxed in r²SCAN (our DFT code) with the channel's inner planes held. The barriers use this stack's line-up, HSE06 edges for the channel, and dielectric-dependent PBE0 edges for the vibrating glass. The channel is two mirrored halves, whose backs are capped with hydrogen and face each other across a gap.", "check_against_measurements": {"summary": "Barriers for holes were compared with 18 photoemission values from three groups, mostly of simple oxides on GaN. A change of insulator within one group's values was 0.63 eV off, against 1.03 eV for predicting no change, but among the metal oxides alone it was hardly better than predicting no change. Barriers for electrons failed the same check (1.6 eV off, no better than no change), and oxynitrides, the interface's own dipole and the other properties are unchecked.", "properties": {"barrier for holes": {"bar": "missed, with an error in a change of 0.63 eV, where 0.5 was allowed and predicting no change gives 1.03", "least_change_taken_as_resolved": "0.65 eV"}}, "failed": {"barrier for electrons": "an error in a change of 1.63 eV, against a bar of 0.50 and 1.60 for predicting no change"}}, "known_limit": "Against 12 measured cases on GaN and SiC, ten of this method's conduction edges were within about 0.8 eV, as often high as low. MgO's was about 3 eV too low, and that of an oxide of Al and Ti 1.5 eV too high. So a change in the barrier for electrons between insulators was no better than predicting none. Where our DFT code holds a lanthanide's 4f shell in the core, it uses pslibrary's PAW files with an added f projector. That projector was set by agreement with VASP, so a repeat in VASP isn't wholly independent.", "caveats": ["The learned potential treated Tb as Y. DFT has Tb with its 4f shell in the core, so the edges leave out any 4f levels.", "By our own rule, a cell is partly crystallised if its cations' strongest Bragg peak is over half a perfect crystal's. Glassy ones have 0.15 to 0.4 of it, and some lie between.", "The hybrid's gaps of these glasses can miss those of real films by about 2 eV either way. Silica's is 9.9 eV against a measured 8.9 (Afanas'ev and Stesmans, 2000), and MgO's barriers on GaN are 2.3 eV for holes and 0.1 for electrons, against a measured 1.2 and 2.8 (Supardan and colleagues, 2019)."], "against_photoemission": "This very pair wasn't compared. In the check's SiO₂ on GaN, the barrier for holes is within 0.1 eV of the median of 2 series of measurements (whose values span 1.2 eV). This design may miss by another amount.", "quench_ps": 13.8, "partly_crystallised": false, "strongest_bragg_peak_of_the_cations": 0.169, "barriers_ev": {"electrons": 2.2, "holes": 1.887}, "r2scan_gap_at_one_k_point_ev": 2.411, "largest_force_left_ev_angstrom": 0.06, "structure_from_learned_potential": {"lattice_angstrom": [[9.567, 5.524, 0.0], [-9.567, 5.524, 0.0], [0.0, 0.0, 46.346]], "sites_fractional": [["Ga", 0.0125, 0.5167, 0.6065], ["Ga", 0.1692, 0.8412, 0.6037], ["Ga", 0.0027, 0.0042, 0.6039], ["Ga", 0.1621, 0.3324, 0.6058], ["Ga", 0.3406, 0.6655, 0.6023], ["Ga", 0.3354, 0.1818, 0.6069], ["Ga", 0.5064, 0.5044, 0.6072], ["Ga", 0.6706, 0.8384, 0.6057], ["Ga", 0.4998, 0.0017, 0.6052], ["Ga", 0.6787, 0.341, 0.608], ["Ga", 0.8395, 0.6732, 0.6043], ["Ga", 0.8306, 0.1665, 0.603], ["N", 0.1779, 0.6775, 0.5909], ["N", 0.3366, 0.0113, 0.5932], ["N", 0.1668, 0.1703, 0.5907], ["N", 0.3354, 0.4945, 0.5915], ["N", 0.5034, 0.8364, 0.5906], ["N", 0.511, 0.3412, 0.5931], ["N", 0.6706, 0.6717, 0.5921], ["N", 0.8362, 0.0031, 0.5907], ["N", 0.6646, 0.1701, 0.5912], ["N", 0.8426, 0.5084, 0.5916], ["N", 0.0029, 0.8372, 0.5898], ["N", 0.9986, 0.3398, 0.5923], ["Ga", 0.1675, 0.6676, 0.549], ["Ga", 0.3342, 0.0024, 0.55], ["Ga", 0.167, 0.1671, 0.5492], ["Ga", 0.3338, 0.498, 0.5494], ["Ga", 0.501, 0.8342, 0.549], ["Ga", 0.5022, 0.3347, 0.5505], ["Ga", 0.6669, 0.6672, 0.5497], ["Ga", 0.8337, 0.9999, 0.549], ["Ga", 0.6659, 0.1677, 0.5494], ["Ga", 0.8343, 0.5005, 0.5498], ["Ga", 1.0, 0.8335, 0.5485], ["Ga", 0.0001, 0.3346, 0.5498], ["N", 0.0, 0.5, 0.5355], ["N", 0.1667, 0.8333, 0.5355], ["N", 0.0, 0.0, 0.5355], ["N", 0.1667, 0.3333, 0.5355], ["N", 0.3333, 0.6667, 0.5355], ["N", 0.3333, 0.1667, 0.5355], ["N", 0.5, 0.5, 0.5355], ["N", 0.6667, 0.8333, 0.5355], ["N", 0.5, 0.0, 0.5355], ["N", 0.6667, 0.3333, 0.5355], ["N", 0.8333, 0.6667, 0.5355], ["N", 0.8333, 0.1667, 0.5355], ["Ga", 0.0, 0.5, 0.4933], ["Ga", 0.1667, 0.8333, 0.4933], ["Ga", 0.0, 0.0, 0.4933], ["Ga", 0.1667, 0.3333, 0.4933], ["Ga", 0.3333, 0.6667, 0.4933], ["Ga", 0.3333, 0.1667, 0.4933], ["Ga", 0.5, 0.5, 0.4933], ["Ga", 0.6667, 0.8333, 0.4933], ["Ga", 0.5, 0.0, 0.4933], ["Ga", 0.6667, 0.3333, 0.4933], ["Ga", 0.8333, 0.6667, 0.4933], ["Ga", 0.8333, 0.1667, 0.4933], ["N", 0.1667, 0.6667, 0.4795], ["N", 0.3333, 1.0, 0.4795], ["N", 0.1667, 0.1667, 0.4795], ["N", 0.3333, 0.5, 0.4795], ["N", 0.5, 0.8333, 0.4795], ["N", 0.5, 0.3333, 0.4795], ["N", 0.6667, 0.6667, 0.4795], ["N", 0.8333, 1.0, 0.4795], ["N", 0.6667, 0.1667, 0.4795], ["N", 0.8333, 0.5, 0.4795], ["N", 0.0, 0.8333, 0.4795], ["N", 1.0, 0.3333, 0.4795], ["Ga", 0.1667, 0.6667, 0.4373], ["Ga", 0.3333, 1.0, 0.4373], ["Ga", 0.1667, 0.1667, 0.4373], ["Ga", 0.3333, 0.5, 0.4373], ["Ga", 0.5, 0.8333, 0.4373], ["Ga", 0.5, 0.3333, 0.4373], ["Ga", 0.6667, 0.6667, 0.4373], ["Ga", 0.8333, 1.0, 0.4373], ["Ga", 0.6667, 0.1667, 0.4373], ["Ga", 0.8333, 0.5, 0.4373], ["Ga", 0.0, 0.8333, 0.4373], ["Ga", 1.0, 0.3333, 0.4373], ["N", 0.0, 0.5, 0.4235], ["N", 0.1667, 0.8333, 0.4235], ["N", 0.0, 0.0, 0.4235], ["N", 0.1667, 0.3333, 0.4235], ["N", 0.3333, 0.6667, 0.4235], ["N", 0.3333, 0.1667, 0.4235], ["N", 0.5, 0.5, 0.4235], ["N", 0.6667, 0.8333, 0.4235], ["N", 0.5, 0.0, 0.4235], ["N", 0.6667, 0.3333, 0.4235], ["N", 0.8333, 0.6667, 0.4235], ["N", 0.8333, 0.1667, 0.4235], ["Ga", 0.0, 0.5, 0.3812], ["Ga", 0.1667, 0.8333, 0.3812], ["Ga", 0.0, 0.0, 0.3812], ["Ga", 0.1667, 0.3333, 0.3812], ["Ga", 0.3333, 0.6667, 0.3812], ["Ga", 0.3333, 0.1667, 0.3812], ["Ga", 0.5, 0.5, 0.3812], ["Ga", 0.6667, 0.8333, 0.3812], ["Ga", 0.5, 0.0, 0.3812], ["Ga", 0.6667, 0.3333, 0.3812], ["Ga", 0.8333, 0.6667, 0.3812], ["Ga", 0.8333, 0.1667, 0.3812], ["N", 0.1667, 0.6667, 0.3674], ["N", 0.3333, 1.0, 0.3674], ["N", 0.1667, 0.1667, 0.3674], ["N", 0.3333, 0.5, 0.3674], ["N", 0.5, 0.8333, 0.3674], ["N", 0.5, 0.3333, 0.3674], ["N", 0.6667, 0.6667, 0.3674], ["N", 0.8333, 1.0, 0.3674], ["N", 0.6667, 0.1667, 0.3674], ["N", 0.8333, 0.5, 0.3674], ["N", 0.0, 0.8333, 0.3674], ["N", 1.0, 0.3333, 0.3674], ["H", 0.3333, 1.0, 0.3454], ["H", 0.1667, 0.1667, 0.3454], ["H", 0.3333, 0.5, 0.3454], ["H", 0.5, 0.8333, 0.3454], ["H", 0.6667, 0.6667, 0.3454], ["H", 0.6667, 0.1667, 0.3454], ["H", 0.8333, 0.5, 0.3454], ["H", 0.0, 0.8333, 0.3454], ["H", 1.0, 0.3333, 0.3454], ["Ga", 0.9976, 0.4975, 0.0005], ["Ga", 0.1684, 0.8329, 0.0016], ["Ga", 0.9905, 0.99, 0.9972], ["Ga", 0.1623, 0.3298, 0.0008], ["Ga", 0.3308, 0.668, 0.0033], ["Ga", 0.327, 0.165, 0.9983], ["Ga", 0.4971, 0.5069, 0.0008], ["Ga", 0.6637, 0.8363, 0.9983], ["Ga", 0.4973, 0.0029, 0.0005], ["Ga", 0.6635, 0.3355, 0.0027], ["Ga", 0.8252, 0.6614, 0.9986], ["Ga", 0.8296, 0.1684, 0.0001], ["N", 0.1633, 0.6641, 0.0153], ["N", 0.3326, 0.0037, 0.0142], ["N", 0.1578, 0.1586, 0.0127], ["N", 0.3292, 0.4981, 0.015], ["N", 0.4989, 0.8377, 0.0141], ["N", 0.4936, 0.3358, 0.0127], ["N", 0.6657, 0.6711, 0.0138], ["N", 0.8301, 0.0003, 0.0123], ["N", 0.663, 0.1677, 0.0151], ["N", 0.8317, 0.4996, 0.0144], ["N", 0.9953, 0.8279, 0.0128], ["N", 0.9965, 0.3312, 0.0142], ["Ga", 0.166, 0.6662, 0.0568], ["Ga", 0.3338, 0.0009, 0.0561], ["Ga", 0.165, 0.1646, 0.0552], ["Ga", 0.3329, 0.4992, 0.0566], ["Ga", 0.501, 0.8347, 0.0561], ["Ga", 0.4983, 0.3333, 0.0557], ["Ga", 0.6673, 0.6678, 0.0558], ["Ga", 0.8333, 0.9999, 0.0551], ["Ga", 0.6664, 0.1664, 0.0565], ["Ga", 0.8339, 0.5008, 0.0562], ["Ga", 0.999, 0.8327, 0.0553], ["Ga", 0.9995, 0.3331, 0.0561], ["N", 0.0, 0.5, 0.0698], ["N", 0.1667, 0.8333, 0.0698], ["N", 0.0, 0.0, 0.0698], ["N", 0.1667, 0.3333, 0.0698], ["N", 0.3333, 0.6667, 0.0698], ["N", 0.3333, 0.1667, 0.0698], ["N", 0.5, 0.5, 0.0698], ["N", 0.6667, 0.8333, 0.0698], ["N", 0.5, 0.0, 0.0698], ["N", 0.6667, 0.3333, 0.0698], ["N", 0.8333, 0.6667, 0.0698], ["N", 0.8333, 0.1667, 0.0698], ["Ga", 0.0, 0.5, 0.1121], ["Ga", 0.1667, 0.8333, 0.1121], ["Ga", 0.0, 0.0, 0.1121], ["Ga", 0.1667, 0.3333, 0.1121], ["Ga", 0.3333, 0.6667, 0.1121], ["Ga", 0.3333, 0.1667, 0.1121], ["Ga", 0.5, 0.5, 0.1121], ["Ga", 0.6667, 0.8333, 0.1121], ["Ga", 0.5, 0.0, 0.1121], ["Ga", 0.6667, 0.3333, 0.1121], ["Ga", 0.8333, 0.6667, 0.1121], ["Ga", 0.8333, 0.1667, 0.1121], ["N", 0.1667, 0.6667, 0.1259], ["N", 0.3333, 1.0, 0.1259], ["N", 0.1667, 0.1667, 0.1259], ["N", 0.3333, 0.5, 0.1259], ["N", 0.5, 0.8333, 0.1259], ["N", 0.5, 0.3333, 0.1259], ["N", 0.6667, 0.6667, 0.1259], ["N", 0.8333, 1.0, 0.1259], ["N", 0.6667, 0.1667, 0.1259], ["N", 0.8333, 0.5, 0.1259], ["N", 0.0, 0.8333, 0.1259], ["N", 1.0, 0.3333, 0.1259], ["Ga", 0.1667, 0.6667, 0.1681], ["Ga", 0.3333, 1.0, 0.1681], ["Ga", 0.1667, 0.1667, 0.1681], ["Ga", 0.3333, 0.5, 0.1681], ["Ga", 0.5, 0.8333, 0.1681], ["Ga", 0.5, 0.3333, 0.1681], ["Ga", 0.6667, 0.6667, 0.1681], ["Ga", 0.8333, 1.0, 0.1681], ["Ga", 0.6667, 0.1667, 0.1681], ["Ga", 0.8333, 0.5, 0.1681], ["Ga", 0.0, 0.8333, 0.1681], ["Ga", 1.0, 0.3333, 0.1681], ["N", 0.0, 0.5, 0.1819], ["N", 0.1667, 0.8333, 0.1819], ["N", 0.0, 0.0, 0.1819], ["N", 0.1667, 0.3333, 0.1819], ["N", 0.3333, 0.6667, 0.1819], ["N", 0.3333, 0.1667, 0.1819], ["N", 0.5, 0.5, 0.1819], ["N", 0.6667, 0.8333, 0.1819], ["N", 0.5, 0.0, 0.1819], ["N", 0.6667, 0.3333, 0.1819], ["N", 0.8333, 0.6667, 0.1819], ["N", 0.8333, 0.1667, 0.1819], ["Ga", 0.0, 0.5, 0.2242], ["Ga", 0.1667, 0.8333, 0.2242], ["Ga", 0.0, 0.0, 0.2242], ["Ga", 0.1667, 0.3333, 0.2242], ["Ga", 0.3333, 0.6667, 0.2242], ["Ga", 0.3333, 0.1667, 0.2242], ["Ga", 0.5, 0.5, 0.2242], ["Ga", 0.6667, 0.8333, 0.2242], ["Ga", 0.5, 0.0, 0.2242], ["Ga", 0.6667, 0.3333, 0.2242], ["Ga", 0.8333, 0.6667, 0.2242], ["Ga", 0.8333, 0.1667, 0.2242], ["N", 0.1667, 0.6667, 0.238], ["N", 0.3333, 1.0, 0.238], ["N", 0.1667, 0.1667, 0.238], ["N", 0.3333, 0.5, 0.238], ["N", 0.5, 0.8333, 0.238], ["N", 0.5, 0.3333, 0.238], ["N", 0.6667, 0.6667, 0.238], ["N", 0.8333, 1.0, 0.238], ["N", 0.6667, 0.1667, 0.238], ["N", 0.8333, 0.5, 0.238], ["N", 0.0, 0.8333, 0.238], ["N", 1.0, 0.3333, 0.238], ["H", 0.3333, 1.0, 0.26], ["H", 0.1667, 0.1667, 0.26], ["H", 0.3333, 0.5, 0.26], ["H", 0.5, 0.8333, 0.26], ["H", 0.6667, 0.6667, 0.26], ["H", 0.6667, 0.1667, 0.26], ["H", 0.8333, 0.5, 0.26], ["H", 0.0, 0.8333, 0.26], ["H", 1.0, 0.3333, 0.26], ["Si", 0.7025, 0.9017, 0.7625], ["O", 0.4444, 0.6882, 0.8502], ["Tb", 0.9556, 0.1534, 0.8711], ["Tb", 0.3731, 0.6034, 0.7323], ["O", 0.7198, 0.4094, 0.7538], ["O", 0.4591, 0.7, 0.6904], ["Si", 0.235, 0.2812, 0.6644], ["Si", 0.612, 0.1089, 0.8883], ["Si", 0.7936, 0.1144, 0.7132], ["O", 0.2953, 0.4669, 0.8033], ["O", 0.417, 0.398, 0.9137], ["O", 0.6456, 0.5501, 0.8793], ["O", 0.5048, 0.9759, 0.645], ["O", 0.2288, 0.0055, 0.7914], ["O", 0.8675, 0.7025, 0.6449], ["O", 0.0804, 0.8887, 0.9186], ["Tb", 0.5939, 0.349, 0.835], ["O", 0.9028, 0.5151, 0.8293], ["O", 0.3519, 0.6391, 0.6415], ["O", 0.5118, 0.5494, 0.9603], ["O", 0.3369, 0.2584, 0.6424], ["O", 0.9989, 0.8376, 0.6908], ["O", 0.0585, 0.5461, 0.6454], ["O", 0.8021, 0.619, 0.9595], ["O", 0.2841, 0.1241, 0.8959], ["O", 0.1869, 0.6622, 0.8488], ["Tb", 0.7664, 0.6477, 0.7593], ["O", 0.6565, 0.9994, 0.7804], ["Si", 0.6632, 0.1847, 0.9506], ["O", 0.1214, 0.3034, 0.645], ["O", 0.3298, 0.4391, 0.6805], ["Tb", 0.6698, 0.0449, 0.8282], ["O", 0.1649, 0.6631, 0.9088], ["Tb", 0.0254, 0.5199, 0.8749], ["O", 0.4058, 0.0484, 0.75], ["Tb", 0.2152, 0.233, 0.9274], ["Si", 0.4937, 0.6822, 0.9479], ["O", 0.5465, 0.5621, 0.6476], ["Si", 0.2804, 0.0738, 0.7577], ["O", 0.8819, 0.7241, 0.8516], ["Tb", 0.6045, 0.173, 0.7674], ["O", 0.6089, 0.193, 0.86], ["O", 0.7124, 0.0497, 0.8781], ["Si", 0.1142, 0.8577, 0.7154], ["O", 0.5153, 0.0454, 0.96], ["Si", 0.9132, 0.3748, 0.8179], ["O", 0.9333, 0.3214, 0.8492], ["O", 0.1953, 0.829, 0.9631], ["O", 0.1844, 0.6024, 0.7094], ["Si", 0.1581, 0.3643, 0.7849], ["O", 0.352, 0.6639, 0.9637], ["O", 0.7544, 0.22, 0.7315], ["Si", 0.1152, 0.6162, 0.7395], ["Si", 0.9556, 0.923, 0.9243], ["Si", 0.8647, 0.6411, 0.8208], ["O", 0.8736, 0.5783, 0.8984], ["Si", 0.8256, 0.3961, 0.7318], ["O", 0.6706, 0.0301, 0.6903], ["Tb", 0.4244, 0.5044, 0.8747], ["O", 0.6523, 0.3206, 0.962], ["O", 0.4575, 0.982, 0.8974], ["O", 0.0717, 0.1933, 0.7855], ["O", 0.4124, 0.9149, 0.8162], ["O", 0.8156, 0.8677, 0.7772], ["Si", 0.8095, 0.6693, 0.8833], ["Tb", 0.7189, 0.537, 0.6756], ["Tb", 0.9197, 0.3521, 0.6654], ["O", 0.484, 0.1761, 0.8059], ["O", 0.1194, 0.1189, 0.8508], ["Tb", 0.3582, 0.7679, 0.8814], ["O", 0.673, 0.8695, 0.6448], ["Tb", 0.1079, 0.1869, 0.7314], ["O", 0.7905, 0.1446, 0.6426], ["O", 0.3923, 0.3051, 0.8524], ["O", 0.4415, 0.6619, 0.914], ["Tb", 0.9974, 0.9908, 0.8081], ["O", 0.303, 0.2254, 0.7535], ["O", 0.9935, 0.0725, 0.9109], ["O", 0.8243, 0.7921, 0.9054], ["O", 0.1677, 0.3345, 0.9616], ["O", 0.8365, 0.4425, 0.6987], ["O", 0.8008, 0.0051, 0.7353], ["O", 0.0483, 0.419, 0.7981], ["O", 0.9414, 0.9331, 0.959], ["Tb", 0.1799, 0.5056, 0.9365], ["O", 0.9776, 0.4657, 0.7466], ["Tb", 0.0056, 0.6809, 0.9395], ["O", 0.8512, 0.0276, 0.832], ["Si", 0.0097, 0.8479, 0.6557], ["O", 0.9453, 0.2213, 0.7011], ["O", 0.9559, 0.7524, 0.7971], ["Tb", 0.2557, 0.7373, 0.6702], ["O", 0.5701, 0.7491, 0.7549], ["O", 0.0415, 0.7148, 0.7357], ["O", 0.0112, 0.9822, 0.6428], ["O", 0.2522, 0.879, 0.701], ["O", 0.7039, 0.5491, 0.8096], ["Si", 0.3522, 0.022, 0.8143], ["Si", 0.6562, 0.9986, 0.6557], ["O", 0.3117, 0.1549, 0.9585], ["Tb", 0.3053, 0.6679, 0.8116], ["O", 0.6282, 0.8222, 0.9588], ["Si", 0.4323, 0.5911, 0.6647], ["O", 0.017, 0.5099, 0.961], ["O", 0.6685, 0.2161, 0.9158], ["O", 0.1462, 0.8373, 0.6441], ["O", 0.7602, 0.2633, 0.8062], ["O", 0.7983, 0.1811, 0.9614], ["O", 0.7014, 0.61, 0.7168], ["O", 0.2419, 0.6687, 0.7628], ["O", 0.7291, 0.3753, 0.6461], ["O", 0.1754, 0.174, 0.6902], ["Si", 0.27, 0.1447, 0.8621], ["O", 0.1313, 0.9791, 0.7385], ["Tb", 0.3106, 0.9921, 0.9316], ["Tb", 0.6205, 0.4654, 0.9323], ["O", 0.2924, 0.0261, 0.8458], ["O", 0.1935, 0.4011, 0.7504], ["O", 0.1318, 0.3831, 0.8951]]}, "structure_after_r2scan": {"lattice_angstrom": [[9.567, 5.524, 0.0], [-9.567, 5.524, 0.0], [0.0, 0.0, 46.346]], "sites_fractional": [["Ga", 0.01, 0.5118, 0.6067], ["Ga", 0.168, 0.8381, 0.6041], ["Ga", 0.0021, 0.0009, 0.6048], ["Ga", 0.1619, 0.3296, 0.6062], ["Ga", 0.3405, 0.6633, 0.602], ["Ga", 0.3359, 0.1799, 0.6069], ["Ga", 0.506, 0.5028, 0.6066], ["Ga", 0.6696, 0.8361, 0.6054], ["Ga", 0.4988, 0.9997, 0.6045], ["Ga", 0.678, 0.3375, 0.6079], ["Ga", 0.8378, 0.67, 0.6043], ["Ga", 0.8301, 0.1639, 0.6029], ["N", 0.1764, 0.6742, 0.5914], ["N", 0.3348, 0.0087, 0.5932], ["N", 0.166, 0.1674, 0.5911], ["N", 0.3345, 0.4918, 0.5914], ["N", 0.5027, 0.8341, 0.5902], ["N", 0.5107, 0.3394, 0.5929], ["N", 0.6701, 0.67, 0.5919], ["N", 0.8367, 0.0008, 0.5908], ["N", 0.6647, 0.1677, 0.5909], ["N", 0.8417, 0.5059, 0.5917], ["N", 0.0021, 0.8347, 0.5901], ["N", 0.9986, 0.3368, 0.5925], ["Ga", 0.1673, 0.6674, 0.5492], ["Ga", 0.3337, 0.002, 0.55], ["Ga", 0.1666, 0.1667, 0.5495], ["Ga", 0.3335, 0.4975, 0.5493], ["Ga", 0.5009, 0.8339, 0.5488], ["Ga", 0.5022, 0.3345, 0.5504], ["Ga", 0.667, 0.6671, 0.5496], ["Ga", 0.8339, 0.9997, 0.5491], ["Ga", 0.666, 0.1676, 0.5493], ["Ga", 0.8343, 0.5003, 0.5498], ["Ga", 0.9998, 0.8334, 0.5487], ["Ga", 0.0002, 0.3344, 0.5499], ["N", 0.0, 0.5, 0.5355], ["N", 0.1667, 0.8333, 0.5355], ["N", 0.0, 0.0, 0.5355], ["N", 0.1667, 0.3333, 0.5355], ["N", 0.3333, 0.6667, 0.5355], ["N", 0.3333, 0.1667, 0.5355], ["N", 0.5, 0.5, 0.5355], ["N", 0.6667, 0.8333, 0.5355], ["N", 0.5, 0.0, 0.5355], ["N", 0.6667, 0.3333, 0.5355], ["N", 0.8333, 0.6667, 0.5355], ["N", 0.8333, 0.1667, 0.5355], ["Ga", 0.0, 0.5, 0.4933], ["Ga", 0.1667, 0.8333, 0.4933], ["Ga", 0.0, 0.0, 0.4933], ["Ga", 0.1667, 0.3333, 0.4933], ["Ga", 0.3333, 0.6667, 0.4933], ["Ga", 0.3333, 0.1667, 0.4933], ["Ga", 0.5, 0.5, 0.4933], ["Ga", 0.6667, 0.8333, 0.4933], ["Ga", 0.5, 0.0, 0.4933], ["Ga", 0.6667, 0.3333, 0.4933], ["Ga", 0.8333, 0.6667, 0.4933], ["Ga", 0.8333, 0.1667, 0.4933], ["N", 0.1667, 0.6667, 0.4795], ["N", 0.3333, 1.0, 0.4795], ["N", 0.1667, 0.1667, 0.4795], ["N", 0.3333, 0.5, 0.4795], ["N", 0.5, 0.8333, 0.4795], ["N", 0.5, 0.3333, 0.4795], ["N", 0.6667, 0.6667, 0.4795], ["N", 0.8333, 1.0, 0.4795], ["N", 0.6667, 0.1667, 0.4795], ["N", 0.8333, 0.5, 0.4795], ["N", 0.0, 0.8333, 0.4795], ["N", 1.0, 0.3333, 0.4795], ["Ga", 0.1667, 0.6667, 0.4373], ["Ga", 0.3333, 1.0, 0.4373], ["Ga", 0.1667, 0.1667, 0.4373], ["Ga", 0.3333, 0.5, 0.4373], ["Ga", 0.5, 0.8333, 0.4373], ["Ga", 0.5, 0.3333, 0.4373], ["Ga", 0.6667, 0.6667, 0.4373], ["Ga", 0.8333, 1.0, 0.4373], ["Ga", 0.6667, 0.1667, 0.4373], ["Ga", 0.8333, 0.5, 0.4373], ["Ga", 0.0, 0.8333, 0.4373], ["Ga", 1.0, 0.3333, 0.4373], ["N", 0.0, 0.5, 0.4235], ["N", 0.1667, 0.8333, 0.4235], ["N", 0.0, 0.0, 0.4235], ["N", 0.1667, 0.3333, 0.4235], ["N", 0.3333, 0.6667, 0.4235], ["N", 0.3333, 0.1667, 0.4235], ["N", 0.5, 0.5, 0.4235], ["N", 0.6667, 0.8333, 0.4235], ["N", 0.5, 0.0, 0.4235], ["N", 0.6667, 0.3333, 0.4235], ["N", 0.8333, 0.6667, 0.4235], ["N", 0.8333, 0.1667, 0.4235], ["Ga", 0.0, 0.5, 0.3812], ["Ga", 0.1667, 0.8333, 0.3812], ["Ga", 0.0, 0.0, 0.3812], ["Ga", 0.1667, 0.3333, 0.3812], ["Ga", 0.3333, 0.6667, 0.3812], ["Ga", 0.3333, 0.1667, 0.3812], ["Ga", 0.5, 0.5, 0.3812], ["Ga", 0.6667, 0.8333, 0.3812], ["Ga", 0.5, 0.0, 0.3812], ["Ga", 0.6667, 0.3333, 0.3812], ["Ga", 0.8333, 0.6667, 0.3812], ["Ga", 0.8333, 0.1667, 0.3812], ["N", 0.1667, 0.6667, 0.3674], ["N", 0.3333, 1.0, 0.3674], ["N", 0.1667, 0.1667, 0.3674], ["N", 0.3333, 0.5, 0.3674], ["N", 0.5, 0.8333, 0.3674], ["N", 0.5, 0.3333, 0.3674], ["N", 0.6667, 0.6667, 0.3674], ["N", 0.8333, 1.0, 0.3674], ["N", 0.6667, 0.1667, 0.3674], ["N", 0.8333, 0.5, 0.3674], ["N", 0.0, 0.8333, 0.3674], ["N", 1.0, 0.3333, 0.3674], ["H", 0.3333, 1.0, 0.3454], ["H", 0.1667, 0.1667, 0.3454], ["H", 0.3333, 0.5, 0.3454], ["H", 0.5, 0.8333, 0.3454], ["H", 0.6667, 0.6667, 0.3454], ["H", 0.6667, 0.1667, 0.3454], ["H", 0.8333, 0.5, 0.3454], ["H", 0.0, 0.8333, 0.3454], ["H", 1.0, 0.3333, 0.3454], ["Ga", 0.9995, 0.4951, 0.0003], ["Ga", 0.167, 0.8293, 0.0016], ["Ga", 0.9898, 0.9867, 0.9975], ["Ga", 0.162, 0.3276, 0.001], ["Ga", 0.3315, 0.667, 0.0033], ["Ga", 0.3266, 0.1616, 0.9987], ["Ga", 0.4974, 0.5059, 0.0006], ["Ga", 0.6644, 0.8347, 0.9979], ["Ga", 0.4977, 0.0006, 0.0008], ["Ga", 0.6644, 0.3332, 0.0018], ["Ga", 0.8252, 0.6592, 0.9985], ["Ga", 0.8303, 0.1663, 0.0004], ["N", 0.164, 0.6619, 0.0155], ["N", 0.3323, 0.0003, 0.0143], ["N", 0.1578, 0.1564, 0.0128], ["N", 0.3295, 0.4967, 0.0148], ["N", 0.5003, 0.8361, 0.0142], ["N", 0.4947, 0.3345, 0.0123], ["N", 0.666, 0.6697, 0.0137], ["N", 0.8303, 0.9981, 0.0124], ["N", 0.6632, 0.1663, 0.015], ["N", 0.8324, 0.4971, 0.014], ["N", 0.9951, 0.8256, 0.013], ["N", 0.9967, 0.329, 0.0145], ["Ga", 0.1659, 0.6659, 0.0568], ["Ga", 0.3336, 0.0004, 0.0561], ["Ga", 0.1649, 0.1644, 0.0553], ["Ga", 0.3329, 0.4991, 0.0565], ["Ga", 0.5012, 0.8346, 0.0561], ["Ga", 0.4987, 0.3334, 0.0555], ["Ga", 0.6674, 0.6679, 0.0557], ["Ga", 0.8331, 0.9995, 0.0551], ["Ga", 0.6664, 0.1665, 0.0565], ["Ga", 0.8339, 0.5003, 0.0559], ["Ga", 0.9989, 0.8323, 0.0553], ["Ga", 0.9995, 0.333, 0.0562], ["N", 0.0, 0.5, 0.0698], ["N", 0.1667, 0.8333, 0.0698], ["N", 0.0, 0.0, 0.0698], ["N", 0.1667, 0.3333, 0.0698], ["N", 0.3333, 0.6667, 0.0698], ["N", 0.3333, 0.1667, 0.0698], ["N", 0.5, 0.5, 0.0698], ["N", 0.6667, 0.8333, 0.0698], ["N", 0.5, 0.0, 0.0698], ["N", 0.6667, 0.3333, 0.0698], ["N", 0.8333, 0.6667, 0.0698], ["N", 0.8333, 0.1667, 0.0698], ["Ga", 0.0, 0.5, 0.1121], ["Ga", 0.1667, 0.8333, 0.1121], ["Ga", 0.0, 0.0, 0.1121], ["Ga", 0.1667, 0.3333, 0.1121], ["Ga", 0.3333, 0.6667, 0.1121], ["Ga", 0.3333, 0.1667, 0.1121], ["Ga", 0.5, 0.5, 0.1121], ["Ga", 0.6667, 0.8333, 0.1121], ["Ga", 0.5, 0.0, 0.1121], ["Ga", 0.6667, 0.3333, 0.1121], ["Ga", 0.8333, 0.6667, 0.1121], ["Ga", 0.8333, 0.1667, 0.1121], ["N", 0.1667, 0.6667, 0.1259], ["N", 0.3333, 1.0, 0.1259], ["N", 0.1667, 0.1667, 0.1259], ["N", 0.3333, 0.5, 0.1259], ["N", 0.5, 0.8333, 0.1259], ["N", 0.5, 0.3333, 0.1259], ["N", 0.6667, 0.6667, 0.1259], ["N", 0.8333, 1.0, 0.1259], ["N", 0.6667, 0.1667, 0.1259], ["N", 0.8333, 0.5, 0.1259], ["N", 0.0, 0.8333, 0.1259], ["N", 1.0, 0.3333, 0.1259], ["Ga", 0.1667, 0.6667, 0.1681], ["Ga", 0.3333, 1.0, 0.1681], ["Ga", 0.1667, 0.1667, 0.1681], ["Ga", 0.3333, 0.5, 0.1681], ["Ga", 0.5, 0.8333, 0.1681], ["Ga", 0.5, 0.3333, 0.1681], ["Ga", 0.6667, 0.6667, 0.1681], ["Ga", 0.8333, 1.0, 0.1681], ["Ga", 0.6667, 0.1667, 0.1681], ["Ga", 0.8333, 0.5, 0.1681], ["Ga", 0.0, 0.8333, 0.1681], ["Ga", 1.0, 0.3333, 0.1681], ["N", 0.0, 0.5, 0.1819], ["N", 0.1667, 0.8333, 0.1819], ["N", 0.0, 0.0, 0.1819], ["N", 0.1667, 0.3333, 0.1819], ["N", 0.3333, 0.6667, 0.1819], ["N", 0.3333, 0.1667, 0.1819], ["N", 0.5, 0.5, 0.1819], ["N", 0.6667, 0.8333, 0.1819], ["N", 0.5, 0.0, 0.1819], ["N", 0.6667, 0.3333, 0.1819], ["N", 0.8333, 0.6667, 0.1819], ["N", 0.8333, 0.1667, 0.1819], ["Ga", 0.0, 0.5, 0.2242], ["Ga", 0.1667, 0.8333, 0.2242], ["Ga", 0.0, 0.0, 0.2242], ["Ga", 0.1667, 0.3333, 0.2242], ["Ga", 0.3333, 0.6667, 0.2242], ["Ga", 0.3333, 0.1667, 0.2242], ["Ga", 0.5, 0.5, 0.2242], ["Ga", 0.6667, 0.8333, 0.2242], ["Ga", 0.5, 0.0, 0.2242], ["Ga", 0.6667, 0.3333, 0.2242], ["Ga", 0.8333, 0.6667, 0.2242], ["Ga", 0.8333, 0.1667, 0.2242], ["N", 0.1667, 0.6667, 0.238], ["N", 0.3333, 1.0, 0.238], ["N", 0.1667, 0.1667, 0.238], ["N", 0.3333, 0.5, 0.238], ["N", 0.5, 0.8333, 0.238], ["N", 0.5, 0.3333, 0.238], ["N", 0.6667, 0.6667, 0.238], ["N", 0.8333, 1.0, 0.238], ["N", 0.6667, 0.1667, 0.238], ["N", 0.8333, 0.5, 0.238], ["N", 0.0, 0.8333, 0.238], ["N", 1.0, 0.3333, 0.238], ["H", 0.3333, 1.0, 0.26], ["H", 0.1667, 0.1667, 0.26], ["H", 0.3333, 0.5, 0.26], ["H", 0.5, 0.8333, 0.26], ["H", 0.6667, 0.6667, 0.26], ["H", 0.6667, 0.1667, 0.26], ["H", 0.8333, 0.5, 0.26], ["H", 0.0, 0.8333, 0.26], ["H", 1.0, 0.3333, 0.26], ["Si", 0.6803, 0.8693, 0.7621], ["O", 0.4258, 0.6578, 0.8492], ["Tb", 0.9347, 0.1152, 0.8692], ["Tb", 0.3616, 0.5687, 0.73], ["O", 0.7041, 0.3838, 0.7546], ["O", 0.453, 0.6937, 0.6903], ["Si", 0.239, 0.2777, 0.6649], ["Si", 0.6052, 0.0865, 0.8885], ["Si", 0.78, 0.0911, 0.7135], ["O", 0.2791, 0.4276, 0.8042], ["O", 0.4026, 0.3789, 0.9159], ["O", 0.6286, 0.5266, 0.8806], ["O", 0.5033, 0.9753, 0.6439], ["O", 0.2124, 0.9684, 0.794], ["O", 0.8615, 0.6932, 0.6451], ["O", 0.0717, 0.875, 0.9192], ["Tb", 0.5704, 0.3205, 0.8367], ["O", 0.8834, 0.4818, 0.8287], ["O", 0.3511, 0.6329, 0.6411], ["O", 0.5108, 0.5487, 0.9602], ["O", 0.3393, 0.254, 0.6428], ["O", 0.9902, 0.8201, 0.6915], ["O", 0.0518, 0.5341, 0.6458], ["O", 0.7981, 0.611, 0.9599], ["O", 0.2709, 0.104, 0.8968], ["O", 0.1679, 0.6337, 0.8469], ["Tb", 0.7197, 0.6116, 0.7606], ["O", 0.6294, 0.9626, 0.7798], ["Si", 0.6628, 0.1742, 0.9504], ["O", 0.1242, 0.2992, 0.6457], ["O", 0.3336, 0.4366, 0.6808], ["Tb", 0.6514, 0.0152, 0.8277], ["O", 0.1576, 0.6491, 0.9071], ["Tb", 0.0144, 0.4947, 0.8748], ["O", 0.3847, 0.0033, 0.7527], ["Tb", 0.2005, 0.2111, 0.9289], ["Si", 0.4951, 0.6825, 0.9474], ["O", 0.5458, 0.5575, 0.6471], ["Si", 0.2643, 0.0364, 0.7602], ["O", 0.862, 0.6932, 0.8506], ["Tb", 0.5876, 0.1457, 0.7674], ["O", 0.6058, 0.1736, 0.8604], ["O", 0.6959, 0.0173, 0.8775], ["Si", 0.1033, 0.8324, 0.7161], ["O", 0.5143, 0.0368, 0.9602], ["Si", 0.9003, 0.3447, 0.8176], ["O", 0.9246, 0.2936, 0.8489], ["O", 0.1865, 0.815, 0.9633], ["O", 0.1655, 0.5678, 0.7076], ["Si", 0.1432, 0.3303, 0.7851], ["O", 0.355, 0.6661, 0.9638], ["O", 0.7444, 0.1976, 0.7323], ["Si", 0.1035, 0.5862, 0.7384], ["Si", 0.9444, 0.9051, 0.9246], ["Si", 0.8432, 0.6059, 0.8201], ["O", 0.8618, 0.5569, 0.8979], ["Si", 0.8119, 0.373, 0.7329], ["O", 0.6609, 0.0244, 0.6892], ["Tb", 0.3898, 0.4719, 0.8757], ["O", 0.6513, 0.3113, 0.9609], ["O", 0.4494, 0.9656, 0.8977], ["O", 0.0532, 0.1597, 0.7854], ["O", 0.3963, 0.8793, 0.8202], ["O", 0.7997, 0.8426, 0.7759], ["Si", 0.794, 0.6445, 0.8829], ["Tb", 0.7095, 0.5215, 0.6757], ["Tb", 0.9167, 0.3398, 0.667], ["O", 0.4712, 0.1393, 0.8079], ["O", 0.0992, 0.0773, 0.8505], ["Tb", 0.3462, 0.755, 0.8777], ["O", 0.6667, 0.8626, 0.6445], ["Tb", 0.0966, 0.1547, 0.732], ["O", 0.7904, 0.1382, 0.6424], ["O", 0.3684, 0.2741, 0.8529], ["O", 0.4368, 0.6538, 0.9139], ["Tb", 0.9779, 0.9524, 0.8073], ["O", 0.2937, 0.1904, 0.7561], ["O", 0.9786, 0.0527, 0.9105], ["O", 0.8153, 0.7708, 0.9052], ["O", 0.1631, 0.3269, 0.9619], ["O", 0.8226, 0.4221, 0.7], ["O", 0.766, 0.9662, 0.7337], ["O", 0.0378, 0.3918, 0.798], ["O", 0.9389, 0.9269, 0.9593], ["Tb", 0.1906, 0.5032, 0.9358], ["O", 0.9653, 0.4387, 0.7469], ["Tb", 0.9984, 0.6642, 0.9387], ["O", 0.83, 0.9886, 0.8313], ["Si", 0.0036, 0.8369, 0.6562], ["O", 0.9353, 0.1924, 0.7025], ["O", 0.9287, 0.7148, 0.7957], ["Tb", 0.2439, 0.7176, 0.6702], ["O", 0.5545, 0.7081, 0.7564], ["O", 0.0334, 0.6867, 0.7346], ["O", 0.0069, 0.9732, 0.6437], ["O", 0.243, 0.8603, 0.7015], ["O", 0.68, 0.5147, 0.8102], ["Si", 0.3375, 0.9873, 0.8167], ["Si", 0.6518, 0.9937, 0.6549], ["O", 0.306, 0.1405, 0.9592], ["Tb", 0.2889, 0.631, 0.8105], ["O", 0.6311, 0.8216, 0.9582], ["Si", 0.4341, 0.5889, 0.6643], ["O", 0.0222, 0.5022, 0.961], ["O", 0.6705, 0.1962, 0.9154], ["O", 0.1398, 0.8265, 0.6444], ["O", 0.7514, 0.2291, 0.8051], ["O", 0.7985, 0.1735, 0.9617], ["O", 0.6599, 0.5693, 0.7171], ["O", 0.2335, 0.6363, 0.7607], ["O", 0.7266, 0.365, 0.646], ["O", 0.184, 0.1724, 0.6911], ["Si", 0.2509, 0.1129, 0.8629], ["O", 0.116, 0.9479, 0.7404], ["Tb", 0.3055, 0.9771, 0.9321], ["Tb", 0.6129, 0.4578, 0.932], ["O", 0.2823, 0.996, 0.8484], ["O", 0.1822, 0.3672, 0.7505], ["O", 0.1521, 0.384, 0.893]]}, "definitions": "The barrier for holes is the channel's valence edge less the insulator's, and that for electrons is the insulator's conduction edge less the channel's. By our own rule, the glass's valence edge passes over one filled level for every 20 anions, which in oxides usually puts it 0.2 to 0.7 eV under the highest, and with nitrogen can put it further. Its conduction edge passes over up to as many empty levels that are spread over fewer than ten atoms.", "run_times": ["r²SCAN and HSE06 on the channel's crystal in our DFT code (4 atoms): 11 s on 16 vCPUs (Intel Xeon).", "melt, quench and vibrations of the glass with PET-MAD, 6 runs (110 atoms): 1,655 to 3,302 s each on 4 vCPUs (AMD EPYC).", "r²SCAN relaxation of the glass in our DFT code, 6 runs (110 atoms): 213 to 869 s each on 16 vCPUs (AMD EPYC, Intel Xeon).", "levels of the glass in our DFT code, once with HSE06 and twice with dielectric-dependent PBE0, 6 runs (110 atoms): 219 to 631 s each on 16 vCPUs (AMD EPYC, Intel Xeon).", "melt and quench of the insulator on the channel with PET-MAD, 10 runs (287 atoms): 1,121 to 1,557 s each on 16 vCPUs (AMD EPYC, Intel Xeon).", "r²SCAN relaxation of the stack in our DFT code, 10 runs (377 atoms): 394 to 1,197 s each on 16 vCPUs (Intel Xeon)."]}